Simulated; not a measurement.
{"formula": "LaRu2Si2N", "space_group": "I4/mmm", "property": "relaxed structure and formation energy", "method": {"name": "r²SCAN", "program": "dft", "known_error": "On alloys and other crystals with few anions or none in our tests, it missed measured formation enthalpies by 0.05 eV per atom and volumes by 1.5% on average. Its competing phases and elements may have used any of our builds. Put on one zero, their energies agreed within 0.13 meV per atom in nine of ten, but about one magnetic run in fifty ended in another state."}, "notes": ["A learned potential took the relaxation's first steps, and DFT finished it. No distortion of lower symmetry was looked for, except any that an order of spins or orbitals brings, so the crystal may be unstable against one.", "The hull is built from a list of measured and predicted phases of these elements, in the same method. Most of those were relaxed by a learned potential and then loosely by DFT, which in a few left the potential's cell as it was.", "In our tests the cohesive energies of 22 transition metals missed by 0.4 eV per atom on average, and a compound carries its elements' errors in proportion.", "The states at the Fermi level are averaged over about 0.1 eV.", "The formation energy is relative to double hcp La, hcp Ru, diamond Si and N₂ molecules.", "Our list of phases has no other structure of this formula, so none was compared."], "structure": {"cell": {"a": 4.103, "c": 11.423}, "sites": [["La", "2a", 0, 0, 0], ["Ru", "4d", 0, 0.5, 0.25], ["Si", "4e", 0, 0, 0.3481], ["N", "2b", 0, 0, 0.5]], "relaxed_in": "r²SCAN", "before_relaxation": {"source": "a calculated one, made by putting other elements into a structure from the Materials Project or the Crystallography Open Database and relaxing it with the learned potential PET-OMat", "space_group": "I4/mmm", "cell": {"a": 4.119, "c": 11.482}, "sites": [["La", "2a", 0, 0, 0], ["Ru", "4d", 0, 0.5, 0.25], ["Si", "4e", 0, 0, 0.3486], ["N", "2b", 0, 0, 0.5]]}}, "values": {"formation_energy_eV_per_atom": -1.03, "energy_above_hull_meV_per_atom": 5, "cohesive_energy_eV_per_atom": 6.14, "band_gap_eV": 0.0, "states_at_fermi_level_per_eV_per_atom": 0.22, "unenhanced_sommerfeld_coefficient_mJ_per_K2_per_mol_of_atoms": 0.52, "density_g_per_cm3": 7.1, "volume_Å3_per_atom": 16.03, "magnetic_order": "none", "dimensions_of_bonding": 3, "is_polar": false, "nearest_neighbours_Å": {"Si–N": 1.74, "Ru–Si": 2.34, "La–N": 2.9}, "neighbours": {"La": "4 N at 2.90 Å, 8 Si at 3.38 Å and 8 Ru at 3.52 Å", "Ru": "4 Si at 2.34 Å, 4 Ru at 2.90 Å and 4 La at 3.52 Å", "Si": "1 N at 1.74 Å and 4 Ru at 2.34 Å", "N": "2 Si at 1.74 Å (180° apart) and 4 La at 2.90 Å [NSi₂La₄ octahedron]"}, "shortest_distances_of_other_pairs_Å": {"Si–Si": 3.47}, "lowest_mixture_of_other_formulas": [{"formula": "LaRuSiN", "space_group": "P4/nmm", "share_of_atoms": 0.667, "formation_energy_eV_per_atom": -1.224, "structure_is_from": "Alexandria"}, {"formula": "RuSi", "space_group": "P2_13", "share_of_atoms": 0.333, "formation_energy_eV_per_atom": -0.66, "structure_is_from": "the Materials Project"}], "energy_above_that_mixture_meV_per_atom": 5}, "notes_on_the_results": {"notes": ["Through its 4 N, La shares edges with 4 La, and corners with 4 La (La–N–La 180°). That count leaves out Ru and Si.", "No lower state came from starting with parallel spins.", "Its electrons could fill whole bands, but these overlap the next by at least 1.66 eV."]}, "run_times": {"relaxation_and_ground_state": ["r²SCAN single point, 5 runs (6 atoms): from 4 s (400 k-points, light settings) to 7 s (100 k-points, spin-polarised) on 4 vCPUs, summing to 27 s.", "r²SCAN relaxation (6 atoms, 400 k-points, 5 steps): 7 s on 4 vCPUs (AMD EPYC 9R45).", "r²SCAN relaxation (6 atoms, 864 k-points, 5 steps): 6 s on 16 vCPUs (AMD EPYC).", "r²SCAN single point with band energies (6 atoms, 512 k-points, bands at 187 k-points): 7 s on 4 vCPUs (Intel Xeon 6975P-C).", "Together these used 4.3 vCPU-minutes."]}}